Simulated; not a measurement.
{"formula": "Ra3Ti2S7", "space_group": "I4/mmm", "property": "spin–orbit splittings at the band edges", "method": {"name": "r²SCAN with spin–orbit coupling", "program": "dft", "known_error": "In our tests on 11 semiconductors with no atom heavier than tellurium, r²SCAN's split-off energies were typically 5% under the measured ones (in Carrier and Wei, arXiv:cond-mat/0403409), while its gaps are usually too narrow, and its spin splittings have had only one test against measurement (Sakano et al., arXiv:1205.3005)."}, "notes": ["The bands, and so the gap, were made self-consistent with spin–orbit coupling, with no atom moved.", "The crystal has an inversion, which with time reversal keeps every level twofold, so no band's spins are split.", "Coordinates of k are in the reciprocal axes of the conventional cell.", "The remaining notes are on the crystal's structure and ground state.", "Nearly all the compounds of Ra from which the hull is built are copies of like elements' compounds, so a missing competing phase is likelier than usual."], "caution": "The crystal's structure or ground state is in some doubt; see the notes after the results.", "values": {"r²SCAN_gap_without_the_coupling_eV": 0.16, "r²SCAN_gap_with_the_coupling_eV": 0.15, "valence_top_at": "zone-boundary point k = (0.5, 0.5, 0)", "conduction_bottom_at": "Γ", "valence_spin_splitting_meV": 0, "valence_spin_splitting_coefficient_α_eV_Å": 0, "conduction_spin_splitting_meV": 0, "conduction_spin_splitting_coefficient_α_eV_Å": 0}, "structure": {"cell": {"a": 4.823, "c": 25.694}, "sites": [["Ra", "2a", 0, 0, 0], ["Ra", "4e", 0, 0, 0.1818], ["Ti", "4e", 0, 0, 0.403], ["S", "2b", 0, 0, 0.5], ["S", "4e", 0, 0, 0.3081], ["S", "8g", 0, 0.5, 0.0943]], "relaxed_in": "r²SCAN+rVV10", "starting_structure": "a guess, made by putting other elements into another crystal's structure, with its cell estimated from like compounds, by learned potentials and a fit to DFT's volumes"}, "ground_state": {"method": "r²SCAN+rVV10", "program": "dft", "energy_above_hull_meV_per_atom": 42, "magnetic_order": "none"}, "notes_on_the_results": {"notes": ["Without the coupling, neither edge is a threefold level that lies clear of the other bands, so no split-off energy is given.", "The remaining notes are on the crystal's structure and ground state.", "In r²SCAN+rVV10, a gap as narrow as this crystal's is often half the real one, or less."]}, "run_times": {"this_property": ["r²SCAN single point, 2 runs (12 atoms): 20 s (49 k-points) and 40 s (128 k-points) on 4 vCPUs (Intel Xeon).", "r²SCAN single point with band energies (12 atoms, 100 k-points, bands at 60 k-points): 18 s on 16 vCPUs (Intel Xeon).", "r²SCAN single point with band energies, 2 runs (12 atoms, 100 k-points): 22 s (bands at 6 k-points) and 28 s (bands at 15 k-points) on 4 vCPUs (Intel Xeon).", "r²SCAN+SOC single point with band energies (12 atoms, 64 k-points, with a search for the band edges over many further k-points): 1.8 min on 16 vCPUs (Intel Xeon).", "Together these used 41 vCPU-minutes."]}}